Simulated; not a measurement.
{"formula": "Tl3Bi2TiTe6", "space_group": "C2/m", "property": "magnetic ordering temperature, exchange couplings and magnons", "method": {"name": "r²SCAN+rVV10 fit to collinear orders' energies, with a classical Monte Carlo", "program": "The DFT code and UppASD 6.0.2", "known_error": "On insulators in our tests, it came within a quarter of the measured ordering temperature for 8 of 17, and was mostly too high."}, "notes": ["These values belong to the calculated collinear order, which may well not be the real one, and another order would have others.", "The couplings are from the energies of collinear orders, with the relaxed crystal held. 10 runs were made, in cells of up to 24 atoms. The k-meshes have 48 to 60 points.", "The model leaves out anisotropy, which can hold a collinear order against a small gain.", "The Curie–Weiss temperature is much rougher than an ordering temperature, and can have the wrong sign where couplings compete.", "A coupling's neighbours are the number of such pairs that an atom of its first site has, on average.", "With the same couplings, quantum spins S would have mean-field and Curie–Weiss temperatures (S + 1)/S times as large as these classical ones.", "The values leave out spin–orbit coupling.", "The remaining notes are on the crystal's structure and ground state.", "Without spin–orbit coupling, the gap in r²SCAN+rVV10 of a compound of Pb, Bi or Po can be far wider than the real one, as it is in PbTe and Bi₂Te₃.", "r²SCAN+rVV10 can choose the wrong magnetic order, or give one to a crystal that really has none."], "caution": "Some of these results are doubtful; see the notes after them.", "structure": {"cell": {"a": 7.659, "b": 13.169, "c": 8.257, "beta": 107.9}, "sites": [["Tl", "2a", 0, 0, 0], ["Tl", "4g", 0, 0.3249, 0], ["Bi", "4h", 0, 0.1645, 0.5], ["Ti", "2d", 0, 0.5, 0.5], ["Te", "4i", 0.2636, 0, 0.7166], ["Te", "8j", 0.2241, 0.3457, 0.7111]], "relaxed_in": "r²SCAN+rVV10", "starting_structure": "a calculated one from the Alexandria database"}, "values": {"curie_temperature_K": null, "mean_field_temperature_K": null, "curie_weiss_temperature_K": 30, "model_keeps_the_order": false, "magnon_bandwidth_meV": null, "mean_spins_with_what_they_induce_μB": {"Ti": 1.0}, "chief_couplings": [{"pair": "Ti–Ti", "distance_Å": 7.62, "neighbours": 4, "J_meV": 1.94}, {"pair": "Ti–Ti", "distance_Å": 7.66, "neighbours": 2, "J_meV": 0.22}, {"pair": "Ti–Ti", "distance_Å": 8.26, "neighbours": 2, "J_meV": -0.11}, {"pair": "Ti–Ti", "distance_Å": 9.38, "neighbours": 2, "J_meV": -0.16}]}, "ground_state": {"method": "r²SCAN+rVV10", "program": "dft", "energy_above_hull_meV_per_atom": 23, "magnetic_order": "ferromagnetic", "kind_of_order_is_decided_in_this_method": false}, "notes_on_the_results": {"notes": ["They are fitted to E = −Σ J e·e over pairs of unit vectors, so a positive J favours parallel spins. There are 4 couplings, out to 9.4 Å, which take in those of longer bonds. The fit misses the energies by 0.06 meV per spin, where those energies span 8.3 meV per spin. In this method it is a metal, whose couplings can reach much further than these cells show, so the fit is rougher than an insulator's. One of the orders lies 0.55 meV per spin below the calculated order.", "All of one atom's couplings add up to: Ti +7.63 meV.", "Cooled in UppASD, the model ends in another collinear order, 0.55 meV per spin below this order. That gain is 12.5% of the cooled state's energy. In that state the Ti–Ti pairs at 8.26 Å that are parallel in this order have a mean cosine of −1.00, and the Ti–Ti pairs at 9.38 Å that are parallel in this order have a mean cosine of −1.00.", "In a classical Monte Carlo (UppASD) the cooled state orders at 21 K, against 34 K in mean field. Since that state isn't the collinear order that was calculated, neither of its temperatures is given as a value. Moments this small change their size as they turn, which the model leaves out, so the temperatures may be wrong by a factor of two or more.", "The remaining notes are on the crystal's structure and ground state.", "The magnetic order is undecided, since the lowest states are too close to rank with confidence."]}, "run_times": {"this_property": ["r²SCAN+rVV10 single point, 10 runs (24 atoms, spin-polarised): from 20 s (50 k-points) to 98 s (60 k-points) on 16 vCPUs, summing to 7.6 min.", "UppASD, classical Heisenberg Monte Carlo temperature scan with the model's ground state (1 spin and 5 couplings per cell, supercells of some thousands of spins): 35 s on 16 vCPUs (AMD EPYC).", "Together these used 2.2 vCPU-hours."]}}